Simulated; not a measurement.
{"formula": "RaGa2Po4", "space_group": "I422", "property": "orbital make-up of the electronic states", "method": {"name": "r²SCAN+rVV10, with Löwdin's projections of the states", "program": "our DFT code", "known_error": "In our tests on 61 crystals, our DFT code and VASP agreed within 0.05 eV on a centre and 1 point on a share nine times in ten, but another choice of orbitals often changes a share by 10 to 60% of itself, and typically moves a centre by 0.1 eV, or by 0.3 for an early metal's d and 0.7 for a metal's p."}, "notes": ["Our DFT code projects the states on free atoms' orbitals, made orthogonal by Löwdin's method, and our own script averages over energy, so counts and shares are approximate.", "A shell's centre is the mean energy of the middle 80% of its filled states, over all its element's atoms, and its marks are the means around their 10% and 90% points. Its count includes its share of the bonds, so a formally empty shell has one too.", "Energies are from the valence-band top, and states are counted down to −17 eV. A shell may have gaps between its marks, so its centre is a mean and needn't be a level. Weight in a distant band can pull a mark far out, and the centre too.", "The shares of the highest filled and the lowest empty state are means over any states that are degenerate with them. Those within 0.3 eV can differ, since a flatter band nearby can outweigh that state.", "The rest of the states lies in shells that aren't named, such as most elements' outer s, or in no orbital, as between the atoms. Most metals' empty p shells aren't projected on, so their neighbours' counts and shares take in part of that weight.", "The empty d shell of Ra is projected on for the shares, and not for the counts.", "The d shell of Ra is wide enough to take in part of the neighbours' states, so its weight in the filled states can be too high.", "These states are calculated without spin–orbit coupling, which would split Po 6p, and could mix or swap the make-up of the band edges.", "The remaining notes are on the crystal's structure and ground state.", "Nearly all the compounds of Po and Ra from which the hull is built are copies of like elements' compounds, so a missing competing phase is likelier than usual.", "Without spin–orbit coupling, the gap in r²SCAN+rVV10 of a compound of Pb, Bi or Po can be far wider than the real one, as it is in PbTe and Bi₂Te₃.", "With spin–orbit coupling a gap in r²SCAN+rVV10 is usually too narrow, so it needn't be nearer the real one than the gap without."], "caution": "The crystal's structure or ground state is in some doubt; see the notes after the results.", "structure": {"cell": {"a": 8.86, "c": 6.893}, "sites": [["Ra", "2a", 0, 0, 0], ["Ga", "4c", 0, 0.5, 0], ["Po", "8j", 0.1701, 0.6701, 0.25]], "relaxed_in": "r²SCAN+rVV10", "starting_structure": "a guess, made by putting other elements into another crystal's structure, with its cell estimated from like compounds, by learned potentials and a fit to DFT's volumes"}, "values": {"filled_shells": {"Ga 4s": {"electrons_per_atom": 1.2, "centre_eV": -6.18, "lower_mark_eV": -11.0, "upper_mark_eV": -4.3}, "Ga 4p": {"electrons_per_atom": 1.8, "centre_eV": -4.31, "lower_mark_eV": -12.7, "upper_mark_eV": -1.3}, "Po 6p": {"electrons_per_atom": 4.5, "centre_eV": -1.87, "lower_mark_eV": -4.7, "upper_mark_eV": -0.6}}, "shares_within_0.3_eV_of_the_valence_band_top_percent": {"Po 6p": 88, "Ga 4p": 9, "Ra 6d": 1, "the rest": 2}, "shares_within_0.3_eV_of_the_conduction_band_bottom_percent": {"Ga 4s": 40, "Po 6p": 38, "Ra 6d": 15, "Ga 4p": 3, "the rest": 4}, "shares_of_the_highest_filled_state_percent": {"Po 6p": 87, "Ga 4p": 12, "the rest": 1}, "shares_of_the_lowest_empty_state_percent": {"Ga 4s": 43, "Po 6p": 37, "Ra 6d": 16, "the rest": 4}}, "ground_state": {"method": "r²SCAN+rVV10", "program": "our DFT code", "energy_above_hull_meV_per_atom": 6, "magnetic_order": "none"}, "notes_on_the_results": {"notes": ["The remaining notes are on the crystal's structure and ground state.", "The crystal lies 6 meV per atom above another structure of this formula, one built by analogy with a form of BaAl₂Te₄, in space group P4/nbm.", "Spin–orbit coupling takes the ground state's density of states at the Fermi level from 0.00 to 0.05 per eV per atom."]}, "run_times": {"this_property": ["Our DFT code, r²SCAN+rVV10 single point with density of states, 2 runs (7 atoms, 6×6×6 k-mesh, 10×10×10 k-mesh for the density of states): 54 s each on 16 vCPUs (Intel Xeon).", "Of these, the runs added for the analysis of the shells (methods run: r²SCAN+rVV10) used 14 vCPU-minutes.", "Of these, the runs added for the analysis of the band edges (methods run: r²SCAN+rVV10) used 14 vCPU-minutes.", "A calculation may also rest on runs that weren't added for it."]}}